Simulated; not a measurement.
{"formula": "Y4N3", "space_group": "I4/mmm", "property": "orbital make-up of the electronic states", "method": {"name": "r²SCAN, with Löwdin's projections of the states", "program": "our DFT code", "known_error": "In our tests on 61 crystals, our DFT code and VASP agreed within 0.05 eV on a centre and 1 point on a share nine times in ten, but another choice of orbitals often changes a share by 10 to 60% of itself, and typically moves a centre by 0.1 eV, or by 0.3 for an early metal's d and 0.7 for a metal's p."}, "notes": ["Our DFT code projects the states on free atoms' orbitals, made orthogonal by Löwdin's method, and our own script averages over energy, so counts and shares are approximate.", "A shell's centre is the mean energy of the middle 80% of its filled states, over all its element's atoms, and its marks are the means around their 10% and 90% points. Its count includes its share of the bonds, so a formally empty shell has one too.", "What a shell has below the lowest energy that is counted, as in the 2s bands of N, O and F, is left out, so its count can be short.", "Energies are from the Fermi level, and states are counted down to −12 eV. A shell may have gaps between its marks, so its centre is a mean and needn't be a level. Weight in a distant band can pull a mark far out, and the centre too.", "Densities of states are of both spins, and are converged to about 5%, except beside narrow peaks and in dips. Those at the Fermi level are averaged over about 0.1 eV, so beside a steep edge they take in its tail.", "The rest of the states lies in shells that aren't named, such as most elements' outer s, or in no orbital, as between the atoms. Most metals' empty p shells aren't projected on, so their neighbours' counts and shares take in part of that weight.", "The d shell of Y is wide enough to take in part of the neighbours' states, so its weight in the filled states and at the Fermi level can be too high."], "structure": {"cell": {"a": 4.917, "c": 9.83}, "sites": [["Y", "4c", 0, 0.5, 0], ["Y", "4e", 0, 0, 0.2391], ["N", "2a", 0, 0, 0], ["N", "4d", 0, 0.5, 0.25]], "relaxed_in": "r²SCAN", "starting_structure": "a calculated one from the Alexandria database"}, "values": {"filled_shells": {"Y 4d": {"electrons_per_atom": 1.6, "centre_eV": -2.87, "lower_mark_eV": -4.6, "upper_mark_eV": -0.5}, "N 2p": {"electrons_per_atom": 4.2, "centre_eV": -3.52, "lower_mark_eV": -4.6, "upper_mark_eV": -2.6}}, "states_at_the_fermi_level_per_eV_per_atom": 0.29, "mean_states_per_eV_per_atom_in_ranges_from_the_fermi_level": {"−1.5 to 0 eV": 0.22, "−0.3 to 0 eV": 0.26, "0 to 0.3 eV": 0.39, "0 to 1.5 eV": 0.48}, "shares_at_the_fermi_level_percent": {"Y 4d": 89, "N 2p": 7, "the rest": 4}, "states_at_the_fermi_level_per_eV_per_atom_of_its_element": {"Y 4d": 0.46, "N 2p": 0.048}}, "ground_state": {"method": "r²SCAN", "program": "our DFT code", "energy_above_hull_meV_per_atom": 69, "magnetic_order": "none"}, "notes_on_the_results": {"notes": ["Within 1.5 eV of the Fermi level the density of states, per eV and atom and averaged over about 0.1 eV, is highest (0.80) at +0.85 eV. It stays above half of that from +0.63 to +1.23 eV. Within 1.5 eV of the Fermi level it is lowest (0.17) at −0.90 eV."]}, "run_times": {"this_property": ["Our DFT code, r²SCAN single point with density of states (7 atoms, 8×8×8 k-mesh, 15×15×15 k-mesh for the density of states): 11 s on 16 vCPUs (AMD EPYC)."]}}